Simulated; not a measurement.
{"formula": "SiO2", "space_group": "I-42d", "property": "Seebeck coefficient against doping and temperature", "of": {"carriers": "electrons"}, "method": {"name": "Boltzmann equation at a constant relaxation time, on HSE06's bands with spin–orbit coupling, as our own script fitted them to its levels and r²SCAN's", "program": "The DFT code and BoltzTraP2 26.3.1"}, "notes": ["BoltzTraP2 interpolated the bands from 95 k-points that symmetry leaves distinct, and misses further points near the edges by about 1 meV.", "Each mass is that of one parabolic band with as many electrons and the same conductivity or Seebeck coefficient.", "The values without an axis are for grains of all orientations side by side.", "While one sign of carrier conducts, the coefficient depends on how the relaxation time changes with energy, and not on its length. The second set of values has scattering in proportion to the density of states, which in doped crystals missed measurements by more, nearly always falling short, and sometimes had the wrong sign.", "The highest power factor is sought among the dopings of 10¹⁷ to 10²¹ per cm³ that give the coefficient the carriers' own sign, and leave the Fermi level within 0.5 eV of the gap.", "Doping only moves the Fermi level in the static crystal's bands, which is crude at 10²¹ per cm³. Phonon drag and polarons are left out, and whether the crystal can be so doped or so heated isn't calculated.", "The remaining notes are on the crystal's structure and ground state.", "A real form can lie above another if it is made at high pressure or temperature. DFT can also misrank two forms, as r²SCAN puts rutile above anatase, and hcp Co above bcc.", "The gap in r²SCAN is typically 20 to 30% too narrow, by our tests."], "caution": "Some of these results are doubtful; see the notes after them.", "values": {"net_doping_per_cm3": [1e+18, 1e+19, 1e+20, 1e+21], "seebeck_coefficient_microvolt_per_K": {"300 K": [-416, -224, -74, null], "600 K": [-506, -310, -133, null], "900 K": [-559, -362, -176, null]}, "seebeck_coefficient_with_scattering_by_density_of_states_microvolt_per_K": {"300 K": [-367, -181, -50, null], "600 K": [-458, -264, -97, null], "900 K": [-511, -315, -135, null]}, "seebeck_coefficient_by_axis_microvolt_per_K": {"a": {"300 K": [-416, -224, -74, null], "600 K": [-506, -310, -133, null], "900 K": [-559, -362, -176, null]}, "c": {"300 K": [-416, -224, -74, null], "600 K": [-506, -310, -132, null], "900 K": [-559, -362, -176, null]}}, "conductivity_over_relaxation_time_1e18_per_ohm_m_s": {"300 K": [0.051, 0.51, 5.0, null], "600 K": [0.05, 0.5, 4.9, null], "900 K": [0.049, 0.49, 4.9, null]}, "conductivity_over_relaxation_time_by_axis_1e18_per_ohm_m_s": {"a": {"300 K": [0.051, 0.51, 5.0, null], "600 K": [0.05, 0.5, 4.9, null], "900 K": [0.049, 0.49, 4.8, null]}, "c": {"300 K": [0.051, 0.51, 5.0, null], "600 K": [0.05, 0.5, 4.9, null], "900 K": [0.049, 0.49, 4.9, null]}}, "fermi_level_above_the_conduction_band_bottom_eV": {"300 K": [-0.06, 0.01, 0.14, null], "600 K": [-0.17, -0.05, 0.12, null], "900 K": [-0.31, -0.13, 0.1, null]}, "conductivity_mass_in_electron_masses": {"300 K": [0.55, 0.55, 0.57, null], "600 K": [0.56, 0.56, 0.57, null], "900 K": [0.57, 0.57, 0.58, null]}, "seebeck_mass_in_electron_masses": {"300 K": [0.55, 0.55, 0.55, null], "600 K": [0.55, 0.55, 0.55, null], "900 K": [0.55, 0.55, 0.56, null]}, "highest_power_factor_over_relaxation_time_1e10_W_per_m_K2_s": {"300 K": 3.1, "600 K": 8.6, "900 K": 16}, "doping_at_that_power_factor_per_cm3": {"300 K": 4e+19, "600 K": 1e+20, "900 K": 2e+20}, "seebeck_coefficient_at_that_power_factor_microvolt_per_K": {"300 K": -129, "600 K": -133, "900 K": -133}, "gap_of_these_bands_eV": 7.7}, "structure": {"cell": {"a": 4.951, "c": 7.315}, "sites": [["Si", "4a", 0, 0, 0], ["O", "8d", 0.0972, 0.25, 0.125]], "relaxed_in": "r²SCAN", "starting_structure": "a calculated one from the Materials Project"}, "ground_state": {"method": "r²SCAN", "program": "dft", "energy_above_hull_meV_per_atom": 6, "magnetic_order": "none"}, "notes_on_the_results": {"notes": ["The bands are r²SCAN's, corrected by a fit to HSE06's own levels at 60 k-points. Near the edges the fit misses a point that is left out of it by about 1 meV, on average.", "The bands have a gap of 7.70 eV, against a gap of 6.54 eV in r²SCAN with spin–orbit coupling.", "Within 0.3 eV of their bottom, the conduction bands have minima at Γ (one valley).", "A null Seebeck coefficient at one doping is where the Fermi level would lie over 0.5 eV beyond the gap, which wasn't calculated.", "The remaining notes are on the crystal's structure and ground state.", "The crystal lies 6 meV per atom above another structure of this formula, a measured one (COD 9005017) in space group P3_221."], "on_the_method": {"known_error": "In our only tests with gaps over 1 eV in r²SCAN, on three oxides and TiCoSb, whose gaps reach 2.2 eV, it fell short of all 14 measured coefficients, typically by a third."}}, "run_times": {"this_property": ["r²SCAN+SOC single point with band energies, 4 runs (6 atoms, 5×5×5 k-mesh): from 7 s (bands at 12 k-points) to 14 s (bands at 53 k-points) on 4 vCPUs (AMD EPYC), summing to 44 s.", "Gaussian-process model of a hybrid's correction to the bands, 3 runs: 1 to 2 s each on 4 vCPUs (AMD EPYC), summing to 4 s.", "HSE06+SOC single point with band energies, 2 runs (6 atoms, 75 k-points, light settings): 29 s (bands at 20 k-points) and 40 s (bands at 28 k-points) on 16 vCPUs (AMD EPYC).", "BoltzTraP2, band interpolation and Boltzmann transport (6 atoms, 10 bands, 95 irreducible k-points): 7 s on 4 vCPUs (AMD EPYC).", "BoltzTraP2, band interpolation and search for valleys (6 atoms, 10 bands, 95 irreducible k-points): 4 s on 4 vCPUs (AMD EPYC).", "Together these used 22 vCPU-minutes."]}}